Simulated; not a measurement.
{"formula": "CsAgMnBr4", "space_group": "P2_1/m", "property": "band gap", "method": {"name": "HSE06, without phonons or spin–orbit coupling", "program": "dft", "known_error": "We have no test on such magnets, and in our tests on 44 magnetic insulators of 3d metals HSE06 missed the measured gap by 0.7 eV on average."}, "notes": ["Excitations within a partly filled d shell can absorb light far below this gap.", "Coordinates of k are in the reciprocal axes of the conventional cell.", "The remaining notes are on the crystal's structure and ground state.", "r²SCAN+U+rVV10 can choose the wrong magnetic order, or give one to a crystal that really has none."], "structure": {"cell": {"a": 6.401, "b": 7.516, "c": 10.102, "beta": 112.03}, "sites": [["Cs", "2e", 0.1718, 0.25, 0.4193], ["Ag", "2e", 0.3605, 0.25, 0.9837], ["Mn", "2e", 0.677, 0.25, 0.8146], ["Br", "2e", 0.7823, 0.25, 0.6009], ["Br", "2e", 0.993, 0.25, 0.049], ["Br", "4f", 0.4005, -0.0032, 0.7873]], "relaxed_in": "r²SCAN+U+rVV10 (U = 1.7 eV on Mn)", "starting_structure": "a calculated one from the Alexandria database"}, "values": {"band_gap_eV": 3.83, "gap_type": "indirect, but nearly direct", "valence_top_at": "zone-boundary point k = (0, 0, 0.5)", "conduction_bottom_at": "Γ", "least_direct_gap_eV": 3.84, "least_direct_gap_at": "Γ", "sizes_of_the_largest_moments_within_atomic_spheres_μB": {"Mn": 4.39}}, "ground_state": {"method": "r²SCAN+U+rVV10", "program": "dft", "energy_above_hull_meV_per_atom": 66, "band_gap_eV": 3.08, "magnetic_order": "antiferromagnetic"}, "run_times": {"this_property": ["HSE06 single point with band energies (14 atoms, 12 k-points, bands at 6 k-points, spin-polarised): 53 s on 16 vCPUs (Intel Xeon)."]}}